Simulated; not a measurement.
{"formula": "PuAgZnAs2", "space_group": "P3m1", "property": "band gap", "method": {"name": "HSE06, without phonons or spin–orbit coupling", "program": "dft"}, "notes": ["The run keeps the crystal's symmetry, so it could miss a gap that needs orbitals or charges to order.", "HSE06 exaggerates a metal's splitting of the spins, and can make a half-metal of one that really has no such gap, or no moments.", "The remaining notes are on the crystal's structure and ground state.", "A partly filled 5f shell has several states in r²SCAN, and a calculation can end in one that is up to 0.1 eV per atom above the lowest, with another gap and another ranking of the magnetic orders. In our tests, r²SCAN's volumes for metals with moments on plutonium ran from 6% too small to 10% too large.", "The ground state's moments on plutonium are the spins alone, without the orbital moments that spin–orbit coupling brings. The real moments on plutonium, and their order, may be quite different, and in many such metals they vanish.", "DFT can miss strong correlation in the 5f bands of plutonium, so the real states at the Fermi level may be quite different.", "r²SCAN can give a metal moments that are too large, or that the real one lacks, and can choose the wrong order."], "caution": "Some of these results are doubtful; see the notes after them.", "values": {"band_gap_eV": 0.0, "gap_of_one_spin_eV": 1.1}, "structure": {"cell": {"a": 4.266, "c": 6.878}, "sites": [["Pu", "1a", 0, 0, 0], ["Ag", "1b", "1/3", "2/3", 0.3599], ["Zn", "1c", "2/3", "1/3", 0.6118], ["As", "1b", "1/3", "2/3", 0.7473], ["As", "1c", "2/3", "1/3", 0.2315]], "relaxed_in": "r²SCAN", "starting_structure": "a calculated one, made by putting other elements into a structure from the Materials Project or the Crystallography Open Database and relaxing it with the learned potential PET-OMat"}, "ground_state": {"method": "r²SCAN", "program": "dft", "energy_above_hull_meV_per_atom": 23, "band_gap_eV": 0.0, "band_gap_with_spin_orbit_eV": 0.0, "magnetic_order": "ferromagnetic", "kind_of_order_is_decided_in_this_method": false}, "notes_on_the_results": {"notes": ["The valence and conduction bands overlap, by at least 0.21 eV.", "It is a half-metal in HSE06: the minority spin has a gap of 1.10 eV, with the Fermi level about 0.7 eV above the gap's lower edge.", "In r²SCAN it is a half-metal too.", "The remaining notes are on the crystal's structure and ground state.", "The magnetic order is undecided, since the lowest states are too close to rank with confidence.", "The gap depends on the order: in r²SCAN and on the same k-points, another state, with opposed spins and no net moment, has a gap of 0.37 eV.", "A distortion to a lower symmetry strains the crystal by up to 0.6% and shifts atoms by up to 0.04 Å, which is averaged out in the structure that is given."], "on_the_method": {"known_error": "In our tests HSE06 and r²SCAN disagreed on which magnets are half-metals, as on Co₂MnSi and Co₂FeSi, and we have no test of one spin's gap against measurement."}}, "run_times": {"this_property": ["HSE06 single point with band energies, 3 runs (5 atoms, 192 k-points, bands at 8 k-points, spin-polarised): 17 to 50 min each on 16 vCPUs (Intel Xeon), summing to 1.7 h.", "PBEsol+U single point, 3 runs (5 atoms, 30 k-points, spin-polarised): 10 to 63 s each on 4 vCPUs (Intel Xeon), summing to 94 s.", "PBEsol+U search for the lowest filling of the orbitals (5 atoms, 30 k-points, spin-polarised, light settings): 2.4 min on 4 vCPUs (Intel Xeon).", "HSE06 single point with band energies, with its SCF unconverged, 3 runs (5 atoms, 192 k-points, bands at 8 k-points, spin-polarised): 1.8 to 2.8 min each on 16 vCPUs (Intel Xeon), summing to 6.6 min.", "Together these used 29 vCPU-hours."]}}